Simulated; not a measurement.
{"formula": "La3Ni4Sb4", "space_group": "Immm", "property": "optical response and colour of a metal", "method": {"name": "r²SCAN", "program": "dft", "known_error": "In our tests on 21 metals, its reflectance near 633 nm missed the measured one by 4 percentage points in the median, but by 19 to 28 in copper, TiN and AuAl₂, and in an earlier test by 38 in VN."}, "notes": ["The spectrum is that of independent particles, without local fields or spin–orbit coupling. The free electrons' damping isn't calculated, but taken as 0.1 eV. The transitions between bands are smeared by 0.1 eV, and their lifetimes, which would smooth peaks and dips, are left out.", "A reflectance is a flat surface's at normal incidence, and the colour is that of its mirror reflection in daylight. They and ε are means over polarisations. The film is free-standing and has that mean ε, and the sunlight is AM1.5G. The sphere is far smaller than the wavelength, and a value for a range is a mean over photon energy.", "r²SCAN misplaces the f levels of La, so the transitions from or to them are unreliable.", "The lowest plasmon is taken as the first energy at which ε₁ rises through zero with an ε₂ under 2, or under 5 if that zero is sharp. The strongest peak of energy loss can lie far higher. Over 8 eV ε₁ often grazes zero, so the plasmon can be many eV wide, and another zero could have counted. Its energy hasn't been tested against measurement."], "values": {"unscreened_plasma_energy_of_free_electrons_eV": 2.28, "least_unscreened_plasma_energy_over_polarisations_eV": 1.34, "polarisation_of_plasmon_and_onset": "along a", "lowest_plasmon_eV": 13.69, "interband_onset_eV": null, "reflectance_percent": {"450 nm": 40, "550 nm": 41, "633 nm": 44, "650 nm": 45}, "permittivity_at_633_nm": {"ε1": 2.2, "ε2": 13}, "interband_ε2": {"0.5 eV": 50, "0.75 eV": 30, "1 eV": 21, "1.25 eV": 23, "1.5 eV": 18, "2 eV": 12, "3 eV": 9.8, "5 eV": 10}, "colour_CIELAB": {"L*": 71, "a*": 0, "b*": 3, "C*": 3}, "sunlight_absorbed_by_an_opaque_piece_percent": 52, "daylight_through_a_10_nm_film_percent": 35, "width_of_hyperbolic_range_eV": 0.0, "absorption_of_a_small_sphere_in_water_um2_per_um3": {"400 to 700 nm": 17, "700 to 1350 nm": 6.2}, "mean_interband_ε2_from_800_to_2500_nm": 27}, "structure": {"cell": {"a": 4.396, "b": 4.424, "c": 25.318}, "sites": [["La", "2a", 0, 0, 0], ["La", "4j", 0.5, 0, 0.3432], ["Ni", "4i", 0, 0, 0.2499], ["Ni", "4j", 0.5, 0, 0.0982], ["Sb", "4i", 0, 0, 0.442], ["Sb", "4j", 0.5, 0, 0.1978]], "relaxed_in": "r²SCAN", "starting_structure": "a guess, made by putting other elements into a known structure and scaling its cell"}, "ground_state": {"method": "r²SCAN", "program": "dft", "energy_above_hull_meV_per_atom": 48, "magnetic_order": "none"}, "notes_on_the_results": {"notes": ["The free electrons' plasma energy is 2.28 eV (2.7 along a, 2.6 along b and 1.3 along c). The plasmon is given for light polarised along a, where the crystal conducts best. That polarisation's ε₁ first rises through zero at 0.63 eV, but with an ε₂ of 18 that is too damped to count as a plasmon. The lowest zero that is sharp, or has little loss, is the plasmon at 13.69 eV.", "Up to 8 eV, the mean ε₂ of the transitions between bands has a local peak of 12 at 4.7 eV. For light polarised along a, the ε₂ of the transitions between bands is already over 1 at 0.3 eV, the lowest energy that is looked at, so no onset is given. A clear window, in which it stays under 1 just above the plasmon, is looked for only where the plasmon lies under 5 eV.", "At 633 nm, by axis, ε is 3.4 + 12i along a, 5.2 + 12i along b and −2.0 + 14i along c. Depending on the polarisation, it reflects 40% along a, 41% along b and 51% along c, a contrast of 10 points by the unrounded values.", "Between 0.5 and 5 eV, a small sphere of it in water absorbs with its most prominent peak at 4.28 eV, where its cross-section for each volume is 36 μm² per μm³ and ε is 1.7 + 8.8i for the polarisation that absorbs most. By 5 eV that cross-section has risen further, to 44. The sphere's plasmon needs ε₁ near −3.5 and a small ε₂.", "From 1.27 eV to 2.14 eV, ε₁ is negative for one polarisation and positive for another, and that is the widest of several such stretches. But to count as hyperbolic it has to be larger in size than ε₂ in both, and no such range is 0.05 eV wide. Within that stretch it comes nearest at 1.44 eV, where ε is 9.9 + 17i along a, 2.4 + 21i along b and −7.1 + 23i along c."]}, "run_times": {"this_property": ["r²SCAN single point with independent-particle optics (11 atoms, 240 k-points, 210 bands, k·p interpolation between the k-points): 7.3 min on 4 vCPUs (Intel Xeon)."]}}